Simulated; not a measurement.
{"material": "amorphous Hf₆₀Y₂₂Al₁₈ oxynitride with 20% N", "family": "amorphous high-κ oxides", "design": {"base": "Hf", "second": "Y", "second_percent": 22, "third": "Al", "third_percent": 18, "fourth": null, "fourth_percent": 0, "nitrogen": 20}, "nominal_atomic_percent": {"Al": 6.83, "Hf": 22.76, "N": 12.41, "O": 49.66, "Y": 8.34}, "method": "One cell of this glass, which learned potentials quenched from the melt and DFT then relaxed. One cell's values scatter about the glass's. Springs kept the hot anions from pairing. So fast a quench leaves more disorder than a real glass has, and the composition may really crystallise or unmix. VASP then calculated the cells in r²SCAN+rVV10 at one k-point, without spin. A cell counts as relaxed if no force is over 0.15 eV/Å. A learned potential proposes how the ions follow a strain or a field, and directions in which it slides are pinned. That can leave one cell's modulus a fifth too high. The moduli are Voigt's averages, an upper bound. Neighbours are counted within 1.32 times the cation's usual distance to its three nearest anions, and their means are over the cations. The mean bond length averages each kind of bond's median. The formation energy is from the elements' crystals and molecules, whose runs had their own cutoff and k-meshes, with no correction. The electrons' responses are plain r²SCAN's. The spectrum is of independent electrons on a finer mesh, with the empty bands raised by HSE06's shift. Tauc's line is fitted where α is 30,000 to 200,000 per cm, and no gap is given where it ends well below the cells' lowest transitions. The index is at 633 nm, from ε∞ in a finite field, with that spectrum's dispersion.", "check_against_measurements": {"summary": "Against measurements on dense films and bulk glasses of oxides and oxynitrides, this method's mean error, and its root-mean-square error in a change, were: density 1% low and 5% (45 cases); Young's modulus 18% low and 21% (29 cases); index 1% high and 3% (34 cases); dielectric constant κ 3% low and 37% (76 cases); Tauc gap 13% low and 23% (31 cases, and 1 with no value). Over amorphous materials of all sorts, they were 1% high and 2% for 50 bond lengths, and 1% high and 13% for 53 coordination numbers. No formation energy or thermal conductivity was compared.", "properties": {"density": {"bar": "met", "least_change_taken_as_resolved": "12%"}, "Young's modulus": {"bar": "missed, with an error in a change of 21% (23% among films), against a bar of 11% and 64% for predicting no change", "least_change_taken_as_resolved": "26%"}, "refractive index": {"bar": "missed, with an error in a change of 4.1% among films, against a bar of 3.5% and 19% for predicting no change", "least_change_taken_as_resolved": "7%"}, "dielectric constant κ": {"bar": "missed, with an error in a change of 37% (45% among films), against a bar of 15% and 90% for predicting no change", "least_change_taken_as_resolved": "57%"}, "Tauc gap": {"bar": "missed, with an error in a change of 23%, against a bar of 9% and 39% for predicting no change", "least_change_taken_as_resolved": "26%"}, "mean bond length": {"bar": "missed, with an error in a change of 2.7% among films, against a bar of 2% and 22% for predicting no change", "least_change_taken_as_resolved": "4%"}, "mean coordination number": {"bar": "missed, with an error in a change of 13% (15% among films), against a bar of 10% and 69% for predicting no change", "least_change_taken_as_resolved": "17%"}}}, "atoms_in_the_cell": {"Al": 7, "Hf": 22, "N": 12, "O": 50, "Y": 9}, "density_g_per_cm3": 7.531, "youngs_modulus_gpa": 129.632, "mean_coordination": 5.789, "mean_bond_length_angstrom": 2.126, "formation_energy_ev_per_atom": -3.235, "bulk_modulus_gpa": 106.994, "shear_modulus_gpa": 49.933, "failures": [], "structure_from_the_learned_potential": {"cubic_cell_side_angstrom": 10.912, "positions_angstrom": {"Al": [[5.953, 9.946, 9.528], [1.329, 10.498, 3.114], [8.764, 4.873, 3.418], [10.505, 5.275, 8.983], [7.017, 4.723, 0.008], [9.611, 6.204, 6.386], [8.617, 9.489, 10.664]], "Hf": [[0.909, 3.223, 3.975], [0.287, 8.557, 9.139], [6.233, 2.355, 7.582], [7.275, 7.724, 3.166], [8.641, 2.349, 10.229], [2.461, 6.164, 10.808], [4.351, 10.507, 7.247], [6.897, 4.936, 5.816], [3.019, 1.796, 2.008], [4.634, 7.699, 5.712], [1.675, 5.371, 6.15], [10.076, 8.869, 5.676], [0.101, 0.183, 0.226], [5.289, 7.38, 0.258], [6.365, 2.545, 2.469], [9.444, 0.225, 7.991], [5.201, 2.171, 10.507], [4.351, 5.15, 8.001], [6.339, 10.54, 1.76], [2.257, 6.894, 2.753], [7.598, 7.095, 8.294], [6.74, 10.576, 5.204]], "N": [[6.237, 6.685, 1.804], [5.503, 9.447, 0.303], [5.19, 4.006, 6.427], [5.515, 0.977, 6.113], [2.157, 1.206, 3.894], [10.738, 9.649, 7.438], [4.967, 1.149, 1.589], [5.652, 0.752, 9.024], [10.343, 8.951, 0.01], [3.337, 7.744, 0.978], [1.835, 3.354, 5.841], [9.157, 0.227, 10.025]], "O": [[10.889, 1.589, 7.793], [3.178, 5.32, 1.684], [8.186, 5.343, 7.414], [1.562, 3.193, 2.063], [1.978, 7.696, 9.519], [8.905, 6.521, 2.786], [8.85, 9.048, 3.962], [8.185, 1.845, 8.154], [0.889, 4.98, 10.12], [8.596, 10.784, 6.007], [10.441, 2.049, 5.06], [8.021, 9.259, 1.42], [4.293, 5.943, 9.927], [6.079, 9.464, 3.517], [6.946, 6.28, 10.043], [4.515, 3.037, 3.337], [6.807, 3.385, 9.668], [5.748, 3.891, 1.015], [10.019, 3.731, 3.042], [2.093, 0.022, 1.418], [0.701, 6.44, 1.452], [9.039, 5.094, 5.141], [7.261, 0.937, 3.491], [7.512, 9.003, 9.272], [7.548, 3.036, 6.092], [1.5, 5.325, 4.089], [4.461, 3.157, 8.756], [9.627, 3.796, 9.153], [8.603, 7.704, 6.561], [2.952, 1.067, 7.309], [4.484, 9.213, 8.809], [2.426, 4.689, 8.093], [0.267, 10.271, 4.665], [5.973, 9.201, 6.404], [6.365, 6.667, 4.66], [5.869, 6.587, 7.304], [9.823, 6.92, 8.914], [7.072, 4.224, 3.579], [0.13, 7.115, 5.727], [1.335, 10.461, 9.7], [7.311, 1.532, 0.829], [3.421, 9.294, 5.984], [10.821, 5.115, 7.222], [10.612, 10.75, 2.213], [3.142, 2.178, 10.78], [10.563, 2.154, 0.201], [1.356, 8.691, 2.98], [3.864, 6.997, 3.985], [3.373, 6.421, 6.605], [8.522, 4.132, 0.698]], "Y": [[9.54, 3.227, 6.877], [9.425, 0.592, 3.838], [10.267, 8.207, 2.076], [3.11, 9.588, 10.725], [10.772, 4.226, 1.03], [2.224, 2.626, 8.784], [4.962, 5.303, 2.934], [3.847, 2.45, 5.348], [1.153, 0.73, 6.086]]}}, "structure_relaxed_by_dft": {"cubic_cell_side_angstrom": 10.906, "positions_angstrom": {"Al": [[5.951, 9.933, 9.528], [1.334, 10.498, 3.113], [8.765, 4.872, 3.419], [10.49, 5.276, 8.993], [7.006, 4.703, 10.9], [9.614, 6.199, 6.397], [8.62, 9.481, 10.662]], "Hf": [[0.919, 3.217, 3.99], [0.321, 8.568, 9.124], [6.228, 2.368, 7.577], [7.266, 7.736, 3.153], [8.624, 2.321, 10.238], [2.467, 6.133, 10.779], [4.367, 10.498, 7.253], [6.906, 4.949, 5.808], [3.01, 1.81, 1.992], [4.636, 7.704, 5.7], [1.675, 5.382, 6.167], [10.072, 8.864, 5.673], [0.112, 0.172, 0.229], [5.295, 7.367, 0.245], [6.381, 2.568, 2.442], [9.429, 0.236, 7.984], [5.161, 2.173, 10.482], [4.36, 5.17, 7.983], [6.335, 10.547, 1.764], [2.25, 6.88, 2.736], [7.603, 7.098, 8.285], [6.746, 10.569, 5.195]], "N": [[6.233, 6.676, 1.8], [5.497, 9.442, 0.309], [5.189, 4.006, 6.415], [5.523, 0.979, 6.111], [2.148, 1.219, 3.884], [10.741, 9.664, 7.426], [4.958, 1.169, 1.559], [5.642, 0.746, 9.013], [10.348, 8.949, 0.004], [3.337, 7.729, 0.958], [1.841, 3.351, 5.873], [9.15, 0.223, 10.021]], "O": [[10.892, 1.601, 7.818], [3.185, 5.316, 1.675], [8.199, 5.342, 7.412], [1.559, 3.213, 2.065], [1.986, 7.662, 9.502], [8.893, 6.526, 2.798], [8.825, 9.074, 3.967], [8.187, 1.85, 8.154], [0.885, 4.95, 10.118], [8.595, 10.774, 6.019], [10.443, 2.045, 5.081], [8.009, 9.257, 1.421], [4.303, 5.929, 9.918], [6.055, 9.466, 3.515], [6.948, 6.251, 10.019], [4.519, 3.026, 3.327], [6.797, 3.362, 9.658], [5.73, 3.887, 0.994], [10.011, 3.713, 3.056], [2.085, 0.026, 1.417], [0.689, 6.42, 1.451], [9.04, 5.102, 5.142], [7.243, 0.947, 3.494], [7.511, 8.992, 9.277], [7.547, 3.044, 6.09], [1.498, 5.316, 4.102], [4.454, 3.172, 8.742], [9.587, 3.817, 9.192], [8.6, 7.698, 6.547], [2.961, 1.059, 7.302], [4.497, 9.183, 8.803], [2.427, 4.734, 8.106], [0.271, 10.264, 4.656], [5.982, 9.195, 6.401], [6.357, 6.674, 4.642], [5.879, 6.578, 7.284], [9.823, 6.927, 8.899], [7.069, 4.23, 3.583], [0.145, 7.109, 5.743], [1.342, 10.427, 9.687], [7.316, 1.501, 0.84], [3.42, 9.299, 5.976], [10.815, 5.106, 7.238], [10.609, 10.746, 2.213], [3.098, 2.165, 10.747], [10.546, 2.139, 0.205], [1.366, 8.69, 2.96], [3.85, 6.99, 3.983], [3.381, 6.426, 6.591], [8.472, 4.086, 0.754]], "Y": [[9.53, 3.235, 6.889], [9.423, 0.606, 3.832], [10.261, 8.203, 2.078], [3.132, 9.601, 10.736], [10.751, 4.204, 1.031], [2.193, 2.657, 8.746], [4.956, 5.293, 2.944], [3.855, 2.422, 5.339], [1.152, 0.716, 6.108]]}}, "run_times": ["melt and quench on the learned potential PET-MAD-S 1.6 (with VASP's single points, to correct its pressure), 6 runs (98 to 103 atoms): 3,086 to 10,502 s each on 4 vCPUs (AMD EPYC, Intel Xeon).", "r²SCAN+rVV10 relaxation in VASP, 6 runs (98 to 103 atoms): 502 to 724 s each on 16 vCPUs (AMD EPYC, Intel Xeon).", "r²SCAN response to a field in VASP, 4 runs (98 to 100 atoms): 1,316 to 1,814 s each on 16 vCPUs (AMD EPYC).", "r²SCAN+rVV10 force constants in VASP, 4 runs (98 to 100 atoms): 405 to 1,919 s each on 16 vCPUs (AMD EPYC, Intel Xeon).", "r²SCAN+rVV10 elastic constants in VASP, 6 runs (98 to 103 atoms): 898 to 1,405 s each on 16 vCPUs (AMD EPYC, Intel Xeon).", "HSE06 levels in VASP, 4 runs (98 to 100 atoms): 250 to 441 s each on 16 vCPUs (AMD EPYC, Intel Xeon).", "r²SCAN optical spectrum in VASP, 4 runs (98 to 100 atoms): 438 to 951 s each on 16 vCPUs (AMD EPYC)."]}